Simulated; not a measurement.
{"formula": "BaPt4Si4", "space_group": "I4/m", "property": "surface energy and work function", "of": {"face": "(1 0 0)", "termination": "half a plane of Ba, with 2 Si at 0.99 Å beneath it as cut"}, "method": {"name": "r²SCAN on a slab", "program": "dft", "known_error": "In our r²SCAN tests, work functions were 0.2 eV too low on average and up to 0.7 (37 faces of 16 crystals), and five elements' mean surface energies within 21% of measurement; compounds' are untested."}, "notes": ["The surface stress is rough: in our test on one face of a metal, it went from 0.8 to 1.9 N/m with the mesh and the thickness.", "The cut leaves half of one plane on each side, and a face that ends in a whole plane can have very different values.", "The cut breaks 15.3 Ba–Pt (3.28 to 3.78 Å), 10.2 Pt–Si (2.40 to 2.65 Å) and 5.1 Ba–Si (3.46 Å) bonds per nm², for the two new faces together.", "The slab is bare and stoichiometric. A learned potential (PET-OMat) chose its cut and starting positions, from which r²SCAN relaxed it, with its middle held. A reconstruction may have been missed, and no other thickness was tried.", "The values leave out spin–orbit coupling."], "caution": "Some of these results are doubtful; see the notes after them.", "values": {"surface_energy_J_per_m2": 1.05, "work_function_eV": 2.93, "tensile_surface_stress_averaged_over_directions_N_per_m": 1.4, "outer_atoms_move_out_from_slab_middle_A": {"Ba": -0.08}}, "structure": {"cell": {"a": 8.508, "c": 4.6}, "sites": [["Ba", "2a", 0, 0, 0], ["Pt", "8h", 0.1871, 0.3375, 0], ["Si", "8h", 0.1203, 0.6114, 0]], "relaxed_in": "r²SCAN", "starting_structure": "a calculated one, made by putting other elements into a structure from the Materials Project or the Crystallography Open Database and relaxing it with the learned potential PET-OMat", "slab": {"atoms": 54, "thickness_A": 12.8, "surface_cell": {"a": 8.51, "b": 9.2, "gamma": 90.0}}}, "ground_state": {"method": "r²SCAN", "program": "dft", "energy_above_hull_meV_per_atom": 5, "magnetic_order": "none"}, "notes_on_the_results": {"notes": ["Relaxing moves Ba atoms by up to 1.1 Å, so the values are of a face that has rearranged, and may no longer end as it was cut.", "Another cut of this face gives 1.11 J/m², as the mean of its two sides.", "The remaining notes are on the crystal's structure and ground state.", "The crystal's relaxation began in space group I4 with 9 atoms in the primitive cell, and ended within 0.03 Å of the higher symmetry of space group I4/m."]}, "run_times": {"this_property": ["The learned potential PET-OMat, first guess at the structure, which DFT may not use (9 atoms): 9 s on 4 vCPUs (AMD EPYC).", "The learned potential PET-OMat, screening and relaxations of candidate slabs, 3 runs (at most 112 atoms): from 91 s (1 face) to 5.4 min (13 faces) on 16 vCPUs (Intel Xeon), summing to 8.8 min.", "r²SCAN relaxation in a fixed cell, 3 runs (cell with vacuum): from 50 s (36 atoms, 24 k-points, 5 steps) to 2.8 min (54 atoms, 20 k-points, 10 steps) on 16 vCPUs, summing to 5.8 min.", "r²SCAN relaxation in a fixed cell (27 atoms, 40 k-points, cell with vacuum, 11 steps): 9.7 min on 4 vCPUs (Intel Xeon Platinum 8375C).", "r²SCAN single point, 3 runs: from 67 s (9 atoms, 1,200 k-points) to 2.8 min (36 atoms, 48 k-points, cell with vacuum) on 4 vCPUs, summing to 5.9 min.", "r²SCAN single point, 4 runs: from 75 s (18 atoms, 672 k-points) to 2.0 min (54 atoms, 42 k-points, cell with vacuum) on 16 vCPUs, summing to 7.0 min.", "r²SCAN single point (27 atoms, 84 k-points, cell with vacuum): 4 s on one H100 GPU.", "r²SCAN relaxation in a fixed cell (27 atoms, 64 k-points, cell with vacuum, 6 steps): 53 s on 16 vCPUs (AMD EPYC).", "r²SCAN single point, 2 runs: 40 s (9 atoms, 1,584 k-points) and 66 s (27 atoms, 144 k-points, cell with vacuum) on 16 vCPUs (AMD EPYC).", "Together these used 7.5 vCPU-hours and 4 s of an H100.", "These runs were for 5 cuts of its faces together."]}}